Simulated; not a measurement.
{"material": "amorphous HfAl₂O₅", "defect": "Al vacancy", "method": "These results are calculated by density functional theory, in the hybrid HSE06 unless a key names another functional. The film is modelled by 6 periodic cells, with no surface, which were chosen from 8 for a low energy and a wide gap. First the learned potential PET-MAD-S 1.6 quenched them from the melt at about 70 K/ps, with springs to keep hot anions from pairing. r²SCAN then aged each by keeping whichever of over 100 local disturbances lowered it, and r²SCAN+rVV10 relaxed it to zero stress. Plain r²SCAN then relaxed its atoms once more. Each site is a random Al atom of a cell. The film only relaxes about the defect, and isn't melted or annealed with it. The search can move the defect by a bond or more, and to another place at each charge. Our plane-wave PAW DFT code relaxed each charge at fixed volume and spin, first in r²SCAN (500 eV) from distorted starts and from the neighbouring charges' structures, and then in HSE06 (450 eV) from the best of those, at the k-point (¼, ¼, ¼), with Γ too for the band edges. Spin–orbit coupling and zero-point motion are left out. Charged cells have Kumagai and Oba's correction, and vertical levels that of Gake et al., both in our own code, with the film's dielectric constants from perturbation theory in r²SCAN, at Γ in one to three of its cells.", "known_error": "In our tests, mostly on vacancies, H and main-group guests in oxides and nitrides, a site's thermodynamic level in HSE06 moved by 0.05 eV in VASP at the same structures (root mean square), by 0.2 in a cell four times as large, and by 0.2 with 60% more starts, which moved a mean of six sites by 0.1. Most hardly moved, and a few by 1 eV or more. Those starts moved HSE06's vertical levels by 0.4 eV, and formation energies in both HSE06 and r²SCAN by 0.2, apart from two sites in Si₃N₄. Where we compared them, HSE06's gaps of such cells lay from about 1.5 eV under measured ones (SiO₂ and AlN) to about 1 over (Nb₂O₅), so whether a level near an edge is in a real film's gap isn't settled.", "check_against_measurements": "In HSE06, eleven vertical levels in amorphous oxides were 0.9 eV from measured absorption, photoemission and detrapping energies (root mean square), which misses our bar of 0.6, though an absorption also has the attraction that these leave out. The error in a change was 1.2 eV, against 2.1 for predicting none. HSE06's thermodynamic levels in two silicate glasses failed against redox potentials in melts: under 80% of pairs were in order, and changes were worse than predicting none. A melt compensates each charge and these cells don't, and the errors follow the defect's charge, by about 1 eV for each unit.", "definitions": "A level is the Fermi level at which two relaxed charges are equal in energy, whatever barrier lies between them. A vertical level keeps the atoms of its first charge, and has no attraction between electron and hole. Each method's edges are its own highest filled and lowest empty levels of the same cell with nothing added. They can be tail states, and they and the film's own traps can lie on the miscoordinated atoms that a fast quench leaves. U is the level at which a charge gains an electron less that at which it loses one. It is given only at sites where every carrier is on or beside the defect, so its mean needn't be the difference of the mean levels. A carrier counts as spread if under about half of it lies in a sphere of 15 atoms' volume. So small a cell can't hold a shallow, hydrogen-like state. A state with no unpaired electron is spin-restricted. Each method has its own state of each charge, which is the lowest that it found, except that one with a spread carrier has to be 0.7 eV lower to count, and one with a carrier trapped elsewhere 0.5 eV. Charges that weren't tried can be lower, as the film itself can trap further carriers. A bond is any contact within 0.45 Å of the covalent radii's sum that no third atom bridges at over 80°. Formation energies have the Fermi level at the method's own valence edge, and exchange atoms with fcc Al. They leave out what the glass itself gained, where undoing the defect shows a gain.", "charges_tried": ["−1", "−2", "−3"], "sites": 6, "levels": [{"charges": "−1/−2", "above_valence_edge_in_hse06_ev": {"mean": 1.99, "standard_deviation": 0.21, "sites": 6}, "below_conduction_edge_in_hse06_ev": {"mean": 3.74, "standard_deviation": 0.27, "sites": 6}, "above_valence_edge_by_site_in_hse06_ev": [1.76, 2.34, 1.83, 2.03, 2.06, 1.94], "above_valence_edge_in_r2scan_ev": {"mean": 0.96, "standard_deviation": 0.24, "sites": 6}}, {"charges": "−2/−3", "above_valence_edge_in_hse06_ev": {"mean": 1.85, "standard_deviation": 0.25, "sites": 6}, "below_conduction_edge_in_hse06_ev": {"mean": 3.88, "standard_deviation": 0.29, "sites": 6}, "above_valence_edge_by_site_in_hse06_ev": [1.83, 1.88, 1.77, 2.17, 2.0, 1.44], "above_valence_edge_in_r2scan_ev": {"mean": 1.08, "standard_deviation": 0.27, "sites": 6}}, {"charges": "−1/−3", "above_valence_edge_in_hse06_ev": {"mean": 1.92, "standard_deviation": 0.18, "sites": 6}, "below_conduction_edge_in_hse06_ev": {"mean": 3.81, "standard_deviation": 0.25, "sites": 6}, "above_valence_edge_by_site_in_hse06_ev": [1.8, 2.11, 1.8, 2.1, 2.03, 1.69], "above_valence_edge_in_r2scan_ev": {"mean": 1.02, "standard_deviation": 0.17, "sites": 6}}], "vertical_levels": [{"from_charge": "−1", "to_charge": "−2", "above_valence_edge_in_hse06_ev": {"mean": 6.07, "sites": 1}, "below_conduction_edge_in_hse06_ev": {"mean": -0.56, "sites": 1}, "above_valence_edge_by_site_in_hse06_ev": [null, null, null, null, null, 6.07], "notes_on_hse06": ["At 5 of the 6 sites there is no value, as a carrier lay away from the defect, the orbital nearest the gap wasn't the defect's, the changed state wasn't found on it, or a calculation failed. The mean leaves such sites out.", "At 1 of the 6 sites it lies within the conduction band."]}, {"from_charge": "−2", "to_charge": "−3", "above_valence_edge_in_hse06_ev": {"mean": 3.74, "standard_deviation": 0.38, "sites": 6}, "below_conduction_edge_in_hse06_ev": {"mean": 1.99, "standard_deviation": 0.29, "sites": 6}, "above_valence_edge_by_site_in_hse06_ev": [3.75, 4.16, 3.76, 3.65, 4.05, 3.08]}, {"from_charge": "−3", "to_charge": "−2", "above_valence_edge_in_hse06_ev": {"mean": 0.67, "standard_deviation": 0.19, "sites": 3}, "below_conduction_edge_in_hse06_ev": {"mean": 5.08, "standard_deviation": 0.41, "sites": 3}, "above_valence_edge_by_site_in_hse06_ev": [0.51, null, null, 0.88, 0.61, null], "notes_on_hse06": ["At 3 of the 6 sites there is no value, as a carrier lay away from the defect, the orbital nearest the gap wasn't the defect's, the changed state wasn't found on it, or a calculation failed. The mean leaves such sites out."]}], "u_by_charge_in_hse06_ev": {"−2": {"mean": -0.15, "standard_deviation": 0.27, "sites": 6}}, "states_in_hse06": [{"charge": "−1", "sites_by_where_its_carriers_lie": {"on or beside the defect": 6}, "sites_where_it_is_the_lowest_of_the_charges_tried_somewhere_in_the_gap": 6, "sites_by_unpaired_electrons": {"0": 6}, "sites_with_a_new_bond_between_anions": {"O–O": 6}, "formation_energy_in_r2scan_ev": {"mean": 11.48, "standard_deviation": 0.21, "sites": 6}}, {"charge": "−2", "sites_by_where_its_carriers_lie": {"on or beside the defect": 6}, "sites_where_it_is_the_lowest_of_the_charges_tried_somewhere_in_the_gap": 2, "sites_by_unpaired_electrons": {"1": 6}, "sites_by_element_with_most_spin": {"O": 6}, "formation_energy_in_r2scan_ev": {"mean": 12.44, "standard_deviation": 0.37, "sites": 6}}, {"charge": "−3", "sites_where_it_is_the_lowest_of_the_charges_tried_somewhere_in_the_gap": 6, "sites_by_unpaired_electrons": {"0": 6}, "formation_energy_in_r2scan_ev": {"mean": 13.53, "standard_deviation": 0.34, "sites": 6}}], "film": {"cells": 6, "atoms_in_a_cell": {"Al": 28, "Hf": 14, "O": 70}, "atoms_of_all_its_cells_by_number_of_bonds_in_r2scan": {"Al": {"4": 67, "5": 84, "6": 17}, "Hf": {"5": 4, "6": 35, "7": 39, "8": 6}, "O": {"2": 12, "3": 315, "4": 93}}, "density_in_r2scan_rvv10_g_per_cm3": 5.79, "static_dielectric_constant_in_r2scan": 13.41, "electronic_dielectric_constant_in_r2scan": 3.41, "gap_in_hse06_ev": 5.73, "gap_in_r2scan_ev": 4.59, "cells_found_to_trap_one_hole_stably_with_nothing_added_in_hse06": "6 of 6", "level_of_that_hole_above_valence_edge_in_hse06_ev": {"mean": 0.83, "standard_deviation": 0.22, "sites": 6}, "cells_found_to_trap_one_electron_stably_with_nothing_added_in_hse06": "6 of 6", "level_of_that_electron_above_valence_edge_in_hse06_ev": {"mean": 5.22, "standard_deviation": 0.3, "sites": 6}}, "run_times": ["a batch of r²SCAN relaxations in our DFT code, 107 runs (111 to 112 atoms): 14 to 1,101 s each on 16 vCPUs (AMD EPYC).", "a batch of r²SCAN single points in our DFT code, 6 runs (112 atoms): 10 to 14 s each on 16 vCPUs (AMD EPYC).", "a batch of HSE06 relaxations in our DFT code, 42 runs (111 to 112 atoms): 87 to 2,137 s each on 16 vCPUs (AMD EPYC).", "a batch of HSE06 single points in our DFT code, 12 runs (111 to 112 atoms): 27 to 844 s each on 16 vCPUs (AMD EPYC)."]}